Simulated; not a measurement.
{"formula": "CaBi5", "space_group": "Cmmm", "property": "electric field gradients and quadrupole couplings", "method": {"name": "r²SCAN+rVV10", "program": "dft", "known_error": "In our tests on 74 crystals, 83 quadrupole couplings of various elements lay typically 10% from the measured ones, and within 25% four times in five, though small ones can be far off."}, "notes": ["The gradients are for atoms at rest. Vzz is the tensor's principal value of largest size. A coupling is the size of eQVzz/h, for the isotope's tabulated quadrupole moment Q (Stone, IAEA, INDC(NDS)-0833, 2021, and for Bi arXiv:2503.19488). A site's number counts its element's sites in the structure's order. The gradients are calculated with harder PAW data than usual, which can change the gradients at elements other than Bi by about a tenth.", "Spin–orbit coupling is left out, which can move the gradients at and beside Bi. In our tests it moved some heavy elements' by next to nothing, and Bi's in Bi₂Se₃ by over half."], "caution": "Some of these results are doubtful; see the notes after them.", "structure": {"cell": {"a": 4.836, "b": 16.809, "c": 4.552}, "sites": [["Ca", "2a", 0, 0, 0], ["Bi", "2c", 0.5, 0, 0.5], ["Bi", "4i", 0, 0.3518, 0], ["Bi", "4j", 0, 0.18, 0.5]], "relaxed_in": "r²SCAN+rVV10", "starting_structure": "a calculated one from the Alexandria database"}, "values": {"sites": {"Ca": {"Vzz_1e21_V_per_m2": 0.87, "asymmetry": 0.86, "isotope": "43Ca", "quadrupole_coupling_size_MHz": 0.856, "highest_NQR_line_MHz": 0.169}, "Bi1": {"Vzz_1e21_V_per_m2": -82.6, "asymmetry": 0.79, "Vzz_axis": "along a", "isotope": "209Bi", "quadrupole_coupling_size_MHz": 842, "highest_NQR_line_MHz": 133}, "Bi2": {"Vzz_1e21_V_per_m2": 25.8, "asymmetry": 0.17, "Vzz_axis": "along c", "isotope": "209Bi", "quadrupole_coupling_size_MHz": 263, "highest_NQR_line_MHz": 43.7}, "Bi3": {"Vzz_1e21_V_per_m2": 13.6, "asymmetry": 0.37, "Vzz_axis": "along a", "isotope": "209Bi", "quadrupole_coupling_size_MHz": 139, "highest_NQR_line_MHz": 22.9}}}, "ground_state": {"method": "r²SCAN+rVV10", "program": "dft", "energy_above_hull_meV_per_atom": 105, "magnetic_order": "none"}, "notes_on_the_results": {"notes": ["At Bi3, a coarser mesh of k-points changes the gradient by 7%.", "By Löwdin's projections, Bi1's p orbital along the axis of Vzz holds 1.41 electrons, and the two across it 1.00 each on average; Bi2's p orbital along the axis of Vzz holds 0.99 electrons, and the two across it 1.12 each on average; Bi3's p orbital along the axis of Vzz holds 0.95 electrons, and the two across it 1.04 each on average. These counts move charge from anions to cations, so they compare only between sites with like neighbours, and to about 0.03 electron. In our tests such counts followed large changes of a gradient, but not always those of about 10%.", "At Ca, a coarser mesh of k-points may change the gradient by up to a quarter, or by 0.04 × 10²¹ V/m² where it is small.", "Where the asymmetry is near 1, Vzz's sign and axis say little."]}, "run_times": {"this_property": ["r²SCAN+rVV10 single point with electric field gradients, 2 runs (6 atoms, 800 eV cutoff): 29 s (1,080 k-points) and 49 s (2,160 k-points) on 16 vCPUs (AMD EPYC).", "r²SCAN+rVV10 single point (6 atoms, 480 k-points): 27 s on 4 vCPUs (AMD EPYC).", "Together these used 23 vCPU-minutes."]}}